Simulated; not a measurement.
{"defect": "interstitial O", "stack": "amorphous HfO₂ and amorphous SiO₂ between TiN(001) electrodes with 1.7 more O per nm²", "series": ["Interstitial O, in a stack of amorphous HfO₂ and amorphous SiO₂ between TiN(001) electrodes with 1.7 more O per nm², by its depth", "Interstitials at interface 1, in a stack of amorphous HfO₂ and amorphous SiO₂ between TiN(001) electrodes with 1.7 more O per nm², by the element"], "model": "The clean cell has 311 atoms and an area of 116 Å², with sides of 10.8 and 10.8 Å. It repeats the electrode and the oxide with no vacuum, so it's a shorted capacitor with two interfaces, whose outer planes of metal are 23.0 Å apart. The amorphous HfO₂ lies at interface 1 and reaches 12.2 Å from it, and the amorphous SiO₂ at interface 2. The electrode is 5 atomic planes of rock-salt TiN(001). It has r²SCAN's lattice. The oxide has 2 O atoms beyond its formula for each interface. So thin a glass lies partly in layers along the electrodes. The clean stack has fields of its own, which a charged defect feels: its bands fall towards the boundary between the oxides from both sides, by about 1.2 eV through the SiO₂. The learned potential PET-MAD melted the oxide and cooled it over 19 ps to its bulk's density, with springs that kept the electrode whole, the silica fully bonded and the layers from mixing. r²SCAN took the lowest of 3 such stacks, tried 56 local disturbances on it (none of the last round lowered it by over 0.06 eV), and relaxed its atoms and period. It is one model, and a real interface has many structures. A barrier comes from a straight line through the oxide's inner potentials, extended towards the metal, though in a glass they can bend. ", "method": "Plane-wave PAW DFT, with waves that fade out about a cutoff of 510 eV and end at 561, a shifted 2×2×1 k-mesh and 0.2 eV of Gaussian smearing, extrapolated to none. The meta-GGA r²SCAN relaxed all the atoms. The screened hybrid HSE06, the meta-GGA LAK and the GGA PBEsol are single points on its structures. Each functional's last run had a search for lower electronic states, and a free spin unless a note says otherwise. A hybrid gives the oxide the widest gap of these, and is the least suited to the metal. The learned potential PET-MAD tried it in 14 voids of this region, and relaxed 30 more starts around the best. r²SCAN relaxed 4 of the resulting forms. Before r²SCAN's lowest form was chosen, another learned potential relaxed 64 distortions of the best so far, which gave no new form to try. The lattice is the clean stack's. Every formation energy includes r²SCAN's step to a 4×4×1 mesh, which is +0.03 eV. The oxide's band edges are its bulk's in the same functional, lined up by the potential at its inner atoms. A glass's lie in the tails of its bands. The cell is neutral, so any charge on the defect comes from the electrodes, whose Fermi level sets it. Every value is for this cell's 8.6 × 10¹³ defects per cm², with no correction to a lone defect. Inside the oxide that density favours smaller charges, lowers a positive defect's levels and raises a negative one's. No value has vibrations or temperature.", "known_errors": "Against 10 measured barriers for electrons, in stacks with stoichiometric interfaces, HSE06 was 1.34 eV off on average (42% of their size), mostly too low. That failed our check, as it did no better between like cases than predicting no change. Against 8 measured barriers for electrons, in stacks with oxidised interfaces, HSE06 was 0.80 eV off on average (25% of their size), mostly too low. That failed our check, as it did no better between like cases than predicting no change. A defect's shift of the barrier had the measured sign in 9 of 9 cases in HSE06, as a median over sites, though 7 of those medians were under 0.1 eV. No formation energy or size of a shift was checked. Where this model's barriers differ from a real gate's, a defect inside the oxide can take another charge there, and its energy differs by about its charge times that. In r²SCAN, doubling the cell's area (at one k-point) lowered the formation energies of charged defects inside the oxide by 0.07 to 0.21 eV in HfO₂ (four cases, averaging 3.5% of their mean size) and by 0.4 to 0.5 eV in SiO₂ (three, 23%). It moved two in amorphous Al₂O₃ by −0.1 and +0.7 eV, the second of which had rebuilt the small cell's glass, and two at an interface by up to 0.06 eV. A harder search, from other random starts, agreed within 0.02 eV in 22 of 23 sampled cases, and lowered one O vacancy in a glass by 1.4 eV (23%). Both used only PET-MAD. Further starts from another learned potential lowered 5 of 50 cases by over 0.1 eV, by a median of 0.4 eV (19%) and up to 4.8, and the method says whether this case had those. No search annealed, so a lower form can still be missed, above all in a glass.", "notes": ["In r²SCAN the bonding also changed over 5 Å from the defect (10 bonds), which is particular to this model, and the bands' shifts include that dipole. Atoms there moved by up to 1.1 Å, so in another cell the energy could differ by half an eV or more."], "conventions": "A formation energy exchanges atoms with O₂ molecules. Edges and peaks count from the Fermi level, and the near atoms' places from the defect, with z rising through the oxide from interface 1 to 2. The barrier runs from the Fermi level to the oxide's conduction edge. The bands' shift fades towards a far electrode because the two are shorted. The barrier's shift follows that of the bands back to the nearer interface, and a positive one raises the electrode's effective work function. A peak is one in the density of Kohn–Sham states on the oxide's atoms near the defect, between −5 and +2.8 eV, and isn't a charge transition level. An orbital of both spins that lay wholly on those atoms would count as two states.", "formation_energy_eV": {"HSE06": -4.51, "LAK": -5.01, "r²SCAN": -4.69, "PBEsol": -4.09}, "shift_of_that_barrier_eV": {"HSE06": 0.4, "LAK": 0.39, "r²SCAN": 0.38, "PBEsol": 0.34}, "agreement_of_the_functionals": {"formation_energy": "the same sign in all, with a spread of 0.92 eV, or 20% of its mean size", "shift_of_the_barrier": "the same sign in all, with a spread of 0.06 eV, or 16% of its mean size"}, "relaxed_structure": {"r²SCAN": {"bonds_angstrom": {"O312": {"Ti129": 2.02, "Hf199": 2.08, "Hf201": 2.09}}, "new_bonds_between_host_atoms_angstrom": {"Hf136–O197": 2.52, "O142–Hf172": 2.76, "O142–Hf204": 2.77, "O150–Hf220": 2.16, "O154–Hf218": 2.36, "O175–Hf200": 2.05, "Hf182–O183": 2.69, "Hf182–O288": 2.21}, "broken_bonds_angstrom": {"N111–Hf199": 3.04, "O134–Hf220": 3.22, "Hf136–O142": 3.54, "O146–Hf182": 3.03, "Hf156–O223": 2.9, "O175–Hf201": 4.25, "O183–Hf200": 3.53, "O203–Hf204": 3.39}, "largest_move_of_a_host_atom_angstrom": {"within 5 Å": 2.4, "beyond": 1.06}, "near_atoms_angstrom": {"O312": [0.0, 0.0, 0.0], "Ti129": [0.44, -0.17, -1.96], "Hf199": [-1.58, -1.02, 0.9], "Hf201": [0.0, 2.08, 0.26], "O203": [-0.17, 1.43, 2.16], "N111": [-1.67, -0.51, -2.09], "N122": [-0.03, 2.0, -1.94], "O175": [-0.27, -1.61, 2.36], "O224": [-1.17, -2.69, -0.12], "O213": [-2.2, 1.97, 0.08], "N127": [0.87, -2.15, -2.07], "O308": [1.98, 2.48, 0.01], "Hf137": [1.03, 0.1, 3.01], "N121": [2.47, 0.3, -2.02], "O233": [-2.64, 0.41, 2.05], "Ti116": [-2.12, 1.6, -2.07], "Ti130": [-1.26, -2.57, -2.09]}}}, "other_minima_without_the_electronic_search": {"r²SCAN": [{"eV_higher": 0.32, "bonded_to": "three Hf and one Ti"}, {"eV_higher": 1.14, "bonded_to": "four Hf and one Ti"}, {"eV_higher": 1.27, "bonded_to": "three Hf and one Ti"}]}, "electrons": {"HSE06": {"oxide_edges_nearest_the_defect_in_the_clean_stack_eV": {"valence": -4.18}, "those_edges_as_the_layer_of_defects_shifts_them_eV": {"valence": -3.86, "conduction": 1.7}, "peaks_that_it_adds_in_that_gap": "none found", "bader_electrons_gained_by_the_electrode": -1.01, "bader_charges": {"O312": -1.36, "Ti129": 2.04, "Hf199": 2.77, "Hf201": 2.69}, "their_changes_from_the_clean_stack": {"Ti129": 0.17, "Hf199": 0.07, "Hf201": 0.06}, "spin_on_the_near_atoms_muB": 0.0, "shift_of_the_oxide's_bands_eV_by_distance_from_that_interface": {"5 Å": 0.4, "8 Å": 0.35, "11 Å": 0.32, "15 Å": 0.25, "19 Å": 0.09}}, "LAK": {"oxide_edges_nearest_the_defect_in_the_clean_stack_eV": {"valence": -3.49}, "those_edges_as_the_layer_of_defects_shifts_them_eV": {"valence": -3.17, "conduction": 1.42}, "peaks_that_it_adds_in_that_gap": "none found", "bader_electrons_gained_by_the_electrode": -1.0, "bader_charges": {"O312": -1.36, "Ti129": 2.05, "Hf199": 2.77, "Hf201": 2.7}, "their_changes_from_the_clean_stack": {"Ti129": 0.15, "Hf199": 0.07, "Hf201": 0.05}, "spin_on_the_near_atoms_muB": 0.0, "shift_of_the_oxide's_bands_eV_by_distance_from_that_interface": {"5 Å": 0.38, "8 Å": 0.35, "11 Å": 0.31, "15 Å": 0.25, "19 Å": 0.1}}, "r²SCAN": {"oxide_edges_nearest_the_defect_in_the_clean_stack_eV": {"valence": -3.34}, "those_edges_as_the_layer_of_defects_shifts_them_eV": {"valence": -3.04, "conduction": 1.41}, "peaks_that_it_adds_in_that_gap": "none found", "bader_charges": {"O312": -1.34, "Ti129": 1.99, "Hf199": 2.72, "Hf201": 2.64}, "their_changes_from_the_clean_stack": {"Ti129": 0.15, "Hf199": 0.07, "Hf201": 0.05}, "spin_on_the_near_atoms_muB": 0.0, "shift_of_the_oxide's_bands_eV_by_distance_from_that_interface": {"5 Å": 0.36, "8 Å": 0.33, "11 Å": 0.3, "15 Å": 0.24, "19 Å": 0.09}}, "PBEsol": {"oxide_edges_nearest_the_defect_in_the_clean_stack_eV": {"valence": -2.91}, "those_edges_as_the_layer_of_defects_shifts_them_eV": {"valence": -2.65, "conduction": 1.25}, "peaks_that_it_adds_in_that_gap": "none found", "bader_electrons_gained_by_the_electrode": -0.91, "bader_charges": {"O312": -1.28, "Ti129": 1.88, "Hf199": 2.61, "Hf201": 2.53}, "their_changes_from_the_clean_stack": {"Ti129": 0.14, "Hf199": 0.07, "Hf201": 0.06}, "spin_on_the_near_atoms_muB": 0.0, "shift_of_the_oxide's_bands_eV_by_distance_from_that_interface": {"5 Å": 0.32, "8 Å": 0.29, "11 Å": 0.27, "15 Å": 0.22, "19 Å": 0.08}}}, "run_times": ["survey of an interstitial's places with the learned potential PET-MAD (312 atoms): 224 s on 16 vCPUs (AMD EPYC).", "search of the defect's forms with the learned potential PET-MAD (312 atoms): 424 s on 16 vCPUs (Intel Xeon).", "relaxation with r²SCAN, 6 runs (311 to 312 atoms): 142 to 1,490 s each on 16 vCPUs (AMD EPYC, Intel Xeon).", "single point with r²SCAN, 4 runs (311 to 312 atoms): 472 to 1,423 s each on 32 vCPUs (AMD EPYC).", "relaxations with a learned potential, and not DFT (312 atoms): 15 s on one shared H100.", "single point with HSE06 (311 atoms): 339 s on one H100.", "single point with HSE06 (312 atoms): 337 s on one H200.", "single point with LAK, 2 runs (311 to 312 atoms): 738 to 1,361 s each on 32 vCPUs (AMD EPYC).", "single point with PBEsol, 2 runs (311 to 312 atoms): 500 to 984 s each on 32 vCPUs (AMD EPYC)."]}